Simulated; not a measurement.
{"formula": "KCuPuBr5", "space_group": "C2/c", "property": "magnetic ground state among collinear orders", "method": {"name": "r²SCAN+U (U = 1 eV on Pu)", "program": "dft", "known_error": "Our tests don't give its error for the magnetic order of a compound of Np or Pu, and it can choose the wrong order, or give one to a crystal that really has none."}, "notes": ["The moments are spins alone, and a site's is that within a sphere whose radius is about 0.4 of its atom's shortest bond.", "The values with spin–orbit coupling rest on a further run, with no atom moved and the spins started along c. All the others leave it out. A small change in an actinide's spin doesn't show that the coupling matters little.", "r²SCAN binds monovalent Cu in halides too weakly against divalent Cu and the metal, by 0.3 to 0.5 eV for each Cu atom in our tests against measurement. So it makes the real CuCl, CuBr and CuI unstable, and halides with less Cu too stable.", "The moments on plutonium are the spins alone, without the orbital moment, which opposes the spin and is usually as large or larger. The real moments on plutonium, and their order, may be quite different, or they may vanish. With five 5f electrons plutonium's real moment is about 1 μB at most, and with six it is zero, so a larger spin here doesn't mean a larger real moment."], "caution": "Some of these results are doubtful; see the notes after them.", "structure": {"cell": {"a": 9.253, "b": 12.319, "c": 10.527, "beta": 113.19}, "sites": [["K", "4e", 0, 0.3648, 0.25], ["Cu", "4e", 0, 0.6915, 0.25], ["Pu", "4a", 0, 0, 0], ["Br", "4e", 0, 0.0986, 0.25], ["Br", "8f", 0.1273, 0.205, 0.6263], ["Br", "8f", 0.1835, 0.4249, 0.936]], "relaxed_in": "r²SCAN+U (U = 1 eV on Pu)", "starting_structure": "a calculated one from the Alexandria database"}, "values": {"magnetic_order": "ferromagnetic", "kind_of_order_is_decided_in_this_method": false, "net_moment_μB_per_formula_unit": 5.0, "magnetisation_T": 0.21, "site_moments_μB": {"Cu": -0.03, "Pu": 4.84}, "with_spin_orbit": {"sizes_of_spin_moments_μB": {"Pu": 4.68}, "net_spin_moment_μB_per_formula_unit": 4.86}, "without_it_on_the_same_k_points": {"sizes_of_spin_moments_μB": {"Pu": 4.84}, "net_spin_moment_μB_per_formula_unit": 5.0}, "list_of_orders": [{"order": "spins opposed in none of the Pu–Pu pairs at 5.26 Å and half at 7.70 Å", "energy_meV_per_magnetic_atom": -0.2}, {"order": "parallel spins", "energy_meV_per_magnetic_atom": 0}, {"order": "spins opposed in none of the Pu–Pu pairs at 5.26 Å and all at 7.70 Å", "energy_meV_per_magnetic_atom": 0.1}, {"order": "spins opposed in half of the Pu–Pu pairs at 5.26 Å and all at 7.70 Å", "energy_meV_per_magnetic_atom": 1.1}, {"order": "spins opposed in all of the Pu–Pu pairs at 5.26 Å and all at 7.70 Å", "energy_meV_per_magnetic_atom": 2.4}]}, "ground_state": {"method": "r²SCAN+U", "program": "dft", "energy_above_hull_meV_per_atom": 46}, "notes_on_the_results": {"notes": ["By their coarse meshes of k-points, the list's energies can be several meV off.", "The magnetic order is undecided, since the lowest states are too close to rank with confidence. One of them has opposed spins and no net moment, and the values are for another.", "This is the lowest state found from seven collinear starts. The list's distances and energies, per Pu, are from rougher runs with fewer k-points, on the structure relaxed from parallel spins. With the full k-points, and relaxed only where that promised a gain, the best other state (spins opposed in none of the pairs at 5.26 Å and all at 7.70 Å) lies within 0.1 meV per Pu of it. In the rougher runs, an opposed order at +2.4 meV per Pu has a gap in r²SCAN+U that is 0.10 eV wider than parallel spins'. The list leaves out further states, from +1.5 up.", "The electrons with a U may settle in several states, and this is the lowest that a search found in this cell."]}}